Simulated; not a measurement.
{"formula": "KAgY2F8", "space_group": "Pmmm", "property": "refractive index and optical absorption", "method": {"name": "r²SCAN by independent particles, moved to HSE06's gap, without excitons, local fields, phonons or spin–orbit coupling", "program": "dft", "known_error": "In our tests on 54 crystals with direct gaps over 1.2 eV, it missed the refractive index measured below the gap by 3% on average, while Abbe numbers were about a quarter too high, and absorption near the edge was often only half the measured."}, "notes": ["The onsets rest on HSE06's gap, which is too narrow in such halides, and leave out excitons, which lower a real edge and so take back part of that error. In our tests on five, that gap lay from 1.5 eV under the measured edge of absorption to 0.3 above it.", "The remaining notes are on the crystal's structure and ground state.", "r²SCAN puts Cu's and Ag's filled d levels too high, so such a compound's gap is typically 1 to 2 eV too narrow, and can close."], "caution": "Some of these results are doubtful; see the notes after them.", "values": {"refractive_index_at_long_wavelengths": 1.52, "electronic_permittivity": 2.31, "refractive_index_at_589_nm": 1.53, "birefringence_at_long_wavelengths": 0.004, "birefringence_at_589_nm": 0.004, "abbe_number": 85, "onset_of_direct_absorption_at_1_per_μm_eV": 6.74, "onset_above_band_gap_eV": 1.23, "onset_of_direct_absorption_at_10_per_μm_eV": 8.18, "direct_absorption_at_589_nm_per_μm": 0, "efficiency_of_an_ideal_solar_cell_0.5_μm_thick_by_direct_absorption_percent": 0.0}, "structure": {"cell": {"a": 3.829, "b": 6.008, "c": 7.643}, "sites": [["K", "1a", 0, 0, 0], ["Ag", "1c", 0, 0, 0.5], ["Y", "2t", 0.5, 0.5, 0.2516], ["F", "2o", 0.5, 0.2935, 0], ["F", "2p", 0.5, 0.2873, 0.5], ["F", "4u", 0, 0.2906, 0.2554]], "relaxed_in": "r²SCAN", "starting_structure": "a calculated one from the Alexandria database"}, "ground_state": {"method": "r²SCAN", "program": "dft", "energy_above_hull_meV_per_atom": 44, "magnetic_order": "none"}, "notes_on_the_results": {"notes": ["Every transition is moved up by 1.59 eV, which makes the least direct gap 5.51 eV, as in HSE06. That is also its band gap.", "The transition across r²SCAN's least direct gap, at Γ, is forbidden or nearly so: its Kane energy 2|p|²/m is under 0.01 eV. The first transition at that point whose mean Kane energy is 1 eV or more lies 2.57 eV higher.", "Direct absorption that is under 1 per μm, but can still matter in a thick piece, begins at the least direct gap of 5.51 eV.", "Some polarisation reaches 1 per μm at 6.53 eV, and at 7.60 eV all of them do, a spread of 1.07 eV. By axis, it is first reached at 6.53 eV along a, 7.35 eV along b and 7.60 eV along c.", "Up to 13 eV, the mean ε₂, smoothed by 0.1 eV, has a peak of 0.98 at 9.2 eV.", "Spin–orbit coupling, which is left out, narrows the least direct gap by 0.14 eV, and may move the onsets by as much."]}, "run_times": {"this_property": ["HSE06 single point with band energies (12 atoms, 45 k-points, bands at 8 k-points): 17 s on 16 vCPUs (Intel Xeon).", "r²SCAN single point with independent-particle optics (12 atoms, 96 k-points, 48-point k-mesh for the optics, 101 bands, k·p interpolation between the k-points): 55 s on 4 vCPUs (Intel Xeon).", "r²SCAN single point with independent-particle optics (12 atoms, 96 k-points, 1 k-point for the optics, 32 empty bands): 18 s on 4 vCPUs (Intel Xeon).", "Together these used 9.4 vCPU-minutes."]}}